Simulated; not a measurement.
{"formula": "Hf2S3", "space_group": "Cc", "property": "electric field gradients and quadrupole couplings", "method": {"name": "r²SCAN", "program": "dft", "known_error": "In our tests on 74 crystals, 83 quadrupole couplings of various elements lay typically 10% from the measured ones, and within 25% four times in five, though small ones can be far off."}, "notes": ["The gradients are for atoms at rest. Vzz is the tensor's principal value of largest size. A coupling is the size of eQVzz/h, for the isotope's tabulated quadrupole moment Q (Stone, IAEA, INDC(NDS)-0833, 2021). A site's number counts its element's sites in the structure's order.", "Spin–orbit coupling is left out, which can move the gradients at and beside Hf. In our tests it moved some heavy elements' by next to nothing, and Bi's in Bi₂Se₃ by over half."], "caution": "Some of these results are doubtful; see the notes after them.", "values": {"sites": {"Hf1": {"Vzz_1e21_V_per_m2": -9.56, "asymmetry": 0.6, "isotope": "177Hf", "quadrupole_coupling_size_MHz": 779, "highest_NQR_line_MHz": 161}, "Hf2": {"Vzz_1e21_V_per_m2": -3.42, "asymmetry": 0.42, "isotope": "177Hf", "quadrupole_coupling_size_MHz": 279, "highest_NQR_line_MHz": 58.7}, "Hf3": {"Vzz_1e21_V_per_m2": -5.9, "asymmetry": 0.95, "isotope": "177Hf", "quadrupole_coupling_size_MHz": 480, "highest_NQR_line_MHz": 92.9}, "Hf4": {"Vzz_1e21_V_per_m2": -5.89, "asymmetry": 0.74, "isotope": "177Hf", "quadrupole_coupling_size_MHz": 480, "highest_NQR_line_MHz": 96.8}, "S1": {"Vzz_1e21_V_per_m2": -2.06, "asymmetry": 0.94, "Vzz_axis": "along a", "isotope": "33S", "quadrupole_coupling_size_MHz": 3.46, "highest_NQR_line_MHz": 1.97}, "S2": {"Vzz_1e21_V_per_m2": 0.6, "asymmetry": 0.8, "Vzz_axis": "at 70° to its shortest bond (to Hf)", "isotope": "33S", "quadrupole_coupling_size_MHz": 1.0, "highest_NQR_line_MHz": 0.552}, "S3": {"Vzz_1e21_V_per_m2": 2.72, "asymmetry": 0.45, "Vzz_axis": "towards a neighbouring Hf", "isotope": "33S", "quadrupole_coupling_size_MHz": 4.56, "highest_NQR_line_MHz": 2.36}, "S4": {"Vzz_1e21_V_per_m2": -1.05, "asymmetry": 0.76, "Vzz_axis": "towards a neighbouring Hf", "isotope": "33S", "quadrupole_coupling_size_MHz": 1.77, "highest_NQR_line_MHz": 0.966}, "S5": {"Vzz_1e21_V_per_m2": 2.06, "asymmetry": 0.9, "Vzz_axis": "towards a neighbouring Hf", "isotope": "33S", "quadrupole_coupling_size_MHz": 3.45, "highest_NQR_line_MHz": 1.94}, "S6": {"Vzz_1e21_V_per_m2": -1.12, "asymmetry": 0.77, "Vzz_axis": "towards a neighbouring Hf", "isotope": "33S", "quadrupole_coupling_size_MHz": 1.89, "highest_NQR_line_MHz": 1.03}}}, "structure": {"cell": {"a": 10.721, "b": 6.182, "c": 12.546, "beta": 106.37}, "sites": [["Hf", "4a", 0, 0.0844, 0], ["Hf", "4a", 0.0916, 0.0839, 0.2708], ["Hf", "4a", 0.1708, 0.4206, 0.5049], ["Hf", "4a", 0.3439, 0.0884, 0.0058], ["S", "4a", 0.0484, 0.4125, 0.1335], ["S", "4a", 0.132, 0.2579, 0.8782], ["S", "4a", 0.2104, 0.0806, 0.6277], ["S", "4a", 0.2984, 0.2501, 0.3782], ["S", "4a", 0.3824, 0.4185, 0.1339], ["S", "4a", 0.458, 0.2424, 0.8764]], "relaxed_in": "r²SCAN", "starting_structure": "a guess, made by putting other elements into another crystal's structure, and relaxing or resizing it with learned potentials"}, "ground_state": {"method": "r²SCAN", "program": "dft", "energy_above_hull_meV_per_atom": 3, "magnetic_order": "none"}, "notes_on_the_results": {"notes": ["By Löwdin's projections, S1's p orbital along the axis of Vzz holds 1.57 electrons, and the two across it 1.53 each on average; S3's p orbital along the axis of Vzz holds 1.52 electrons, and the two across it 1.57 each on average; S5's p orbital along the axis of Vzz holds 1.51 electrons, and the two across it 1.56 each on average. These counts move charge from anions to cations, so they compare only between sites with like neighbours, and to about 0.03 electron. In our tests an imbalance of under 0.2 electron followed the gradient poorly.", "At Hf1, Hf2, Hf3 and Hf4, a coarser mesh of k-points may change the gradient by up to a quarter, or by 0.04 × 10²¹ V/m² where it is small.", "Where the asymmetry is near 1, Vzz's sign and axis say little."]}, "run_times": {"this_property": ["r²SCAN single point with electric field gradients, 2 runs (20 atoms): 50 s (240 k-points) and 99 s (540 k-points) on 16 vCPUs (AMD EPYC).", "r²SCAN single point (20 atoms, 240 k-points): 71 s on 16 vCPUs (AMD EPYC).", "Together these used 59 vCPU-minutes."]}}